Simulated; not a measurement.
{"reaction": "[MoO₂(OH)₂(H₂O)] + C₂H₄O₂ ⇌ [MoO₂(C₂H₃O₂)(OH)(H₂O)₂]", "what": "Exchange of hydroxide, oxide or water for C₂H₄O₂, to give Mo(VI) with 1 × acetate, at a net charge of 0", "ligand": {"name": "acetate", "as_a_neutral_molecule": "C₂H₄O₂", "SMILES_without_its_movable_protons,_and_with_its_donors_numbered": "[O-:1]C(C)=[O:2]"}, "about": "An equilibrium in water at 25 °C and infinite dilution, of the sort that decides what wet etches, cleans and polishes dissolve and keep in solution. A complex here has one central atom, and is given in its lowest form found, with whatever number of bound waters that has. Ions and ligands are crossed to fill series, so many of these species would really precipitate, polymerise or react further, or form too slowly to be seen, and none of that is considered.", "series": ["Exchange of hydroxide, oxide or water for C₂H₄O₂, to give M(VI) with 1 × acetate, at a net charge of 0", "Exchange of hydroxide, oxide or water for L, with a charge of 0, to give Mo(VI) with 1 × L, at a net charge of 0", "Exchange of hydroxide, oxide or water for C₂H₄O₂, to give Mo(VI) with n × acetate, at a net charge of 0", "Exchange of hydroxide, oxide or water for C₂H₄O₂, to give Mo(VI) with 1 × acetate, at a net charge of q"], "method": {"solvent": "There are two models of the water, both inside a continuum. The fuller one gives each solute 12 explicit outer waters, beyond any that are bound to its centre. The other has no outer waters. The continuum has no hydrogen bonds, and hydrates small or highly charged ions too weakly, so without outer waters a reaction that neutralises charge is often too favourable by many powers of ten.", "structures": "The learned potential OrbMol-v2, with a cheap continuum and corrections from DFT, searched the number of bound waters, the donors, the protons' places, the shape and the conformation. The lowest forms were then relaxed in B3LYP-D4 by PySCF, in C-PCM water with SMD's radii, with def2-SVP on H to F, def2-TZVP on heavier atoms (less the main groups' f functions), and diffuse functions on N, chalcogens and halogens. They were ranked by their free energy in ωB97M-V, the main method, less 8 kJ/mol for each bound water, which is our estimate of its gain from outer waters. The lowest was given outer waters, as were any close second and any likely form with one or two more bound waters, which may last only among outer ones. The lowest of those was then taken, by that method and the potential's vibrations, or by DFT's own where those were in doubt. It's used in every method. The model with no outer waters uses the form from which that cluster was begun, which needn't be its own lowest. Except under its clusters, a species is described below as it is with no outer waters.", "outer_waters": "The learned potential searched about 250 arrangements of the outer waters on that form, and B3LYP-D4 relaxed the whole of the likeliest cluster in which the solute keeps its protons and ligands. Its vibrations are from one-sided differences of DFT's forces, less the potential's estimate of their anharmonic error. A solute X has the chemical potential of X(H₂O)₁₂, less that of (H₂O)₁₂ at a twelfth of the liquid's concentration. One minimum so stands for the liquid's many arrangements. Bound waters may come off as it relaxes, which leaves more than 12 outer ones, and those further ones are subtracted at water's own chemical potential. The solute's conformation isn't searched again among the waters, so it may keep an inner hydrogen bond that they would really open. A free ligand, or an ion with only water's ligands, usually has the mean of two or three independent searches. Any CCSD(T) value with outer waters is ωB97M-V's, plus what CCSD(T) changes in the reaction without them, in which each proton is for this counted as H₃O⁺ less H₂O. There is none if a species has another form among the waters.", "free_energies": "All methods share the terms for nuclear motion: a rigid rotor with B3LYP-D4's unscaled harmonic vibrations, from differences of its forces, with Grimme's free-rotor entropy for modes under about 100 cm⁻¹. Small imaginary wavenumbers, which waters' nearly free turns often give, count as real. The terms include the spin's multiplicity and the symmetry number, which for a complex and its clusters is that of its donors on the nearest ideal polyhedron, halved if it's chiral and its ligand isn't. A linear complex has the whole molecule's, if that is larger. Other forms, conformers and orbital degeneracy aren't counted. Solutes are at 1 mol/L, and water is the pure liquid.", "stand_ins": "So it searched again, with a closed-shell element standing in for the centre, for the outer waters of [MoO₂(OH)₂(H₂O)], and for the outer waters of [MoO₂(C₂H₃O₂)(OH)(H₂O)₂]. DFT relaxed both results with the real element, and the second was taken if it was clearly lower or a new form.", "energies": "Final energies are single points by PySCF, in the def2-TZVPD basis with density fitting, in SMD's continuum of water at 25 °C, with SMD18's radii for Br and I and at least 2 Å for each metal. Elements past Kr have def2's scalar-relativistic core potentials, and there is no other relativity, no spin–orbit coupling and no counterpoise correction. The second continuum is C-PCM, with 1.2 times the van der Waals radii (1.32 Å for H, and at least 2.4 Å for metals) and no surface tensions. The values in a vacuum are on the same structures. There most ions with two or more negative charges don't bind their last electrons, which only the basis holds in. CCSD(T) is a composite estimate of its basis limit in a vacuum, with ωB97M-V's solvation energy added: Hartree–Fock in quadruple zeta, MP2's correlation extrapolated from triple and quadruple zeta (both by PySCF), and Psi4's DLPNO-CCSD(T) less its local MP2 in triple zeta, with its normal cut-offs, but for a tight one on pairs and looser ones on triples. The bases are jun-cc-pV(n+d)Z for H, B to F and Al to Cl, cc-pwCVnZ for the d block, and aug-cc-pwCVnZ less its highest diffuse shell for the heavier p block, with core potentials from Cu on. The d block's outer cores and the heavier p block's d shells are correlated, and other cores are frozen. On 14 small reactions of ours, the local approximation was 0.014 eV (0.6% of their mean size) from canonical CCSD(T) on average, and at most 0.04 eV (3%), and bound every complex a little too weakly. The local approximation can err more for a metal's oxo ions than for other species. On seven such reactions it was within 0.04 eV of canonical CCSD(T) for four, and off by 1.0, 2.2 and 2.3 powers of ten for the rest, the last being for HMnO₄'s pKa with no outer waters, which it puts at −2.0 against the canonical −4.3 (about 50% off).", "water": "With outer waters, a water molecule's chemical potential is the step from (H₂O)₁₂ to (H₂O)₁₃, by the means of about 16 searches of each. Without them, it's that of one molecule in the continuum, at 55.34 mol/L.", "properties": "Charges, spins and Wiberg's bond orders are of ωB97M-V's orbitals in SMD, in intrinsic atomic orbitals that are built on the free atoms' Hartree–Fock orbitals. The frontier levels are that calculation's too, where the lowest empty one is often a diffuse state, and the dipole is about the centre of mass.", "tests": "Of 464 species that were searched again with twice the starts, 13 came out over 14 kJ/mol lower with outer waters, which is 2.5 powers of ten in a constant, and 13 as much higher. The largest fall was 25 kJ/mol. Of 925 searches of outer waters on ions that had several, 1 ended over 25 kJ/mol above their middle one, or the lower of two. Such a stray is left out, but wouldn't be noticed in a complex with a ligand, which nearly always has only one. In 189 reactions with no outer waters, ωB97M-V/def2-QZVPPD was 2.9 kJ/mol from the main method on average (4.2% of their free energies' mean size). In 189 reactions with no outer waters, ωB97M-V by Psi4 was 0.9 kJ/mol from the main method on average (1.3% of their free energies' mean size).", "runs": "The runs below include those on rival forms, whose warnings needn't apply to the forms that are used."}, "results": [{"model": "with 12 outer waters", "equation": "[MoO₂(OH)₂(H₂O)] + C₂H₄O₂ ⇌ [MoO₂(C₂H₃O₂)(OH)(H₂O)₂]", "known_error": "We found too few measured constants of this sort to check it. As a rough guide, this is the check of our binding constants. Against 553 binding constants that were measured, or follow from measured constants, ωB97M-V's values with 12 outer waters were 2.5 powers of ten off on average (50% of their mean size), with a mean error of +1.8.", "scatter": "Independent searches of one solute's outer waters scatter by about 6 kJ/mol, which here is a standard deviation of about 1.4 in the value.", "log₁₀ K of exchange": {"ωB97M-V": 3.8, "PBE0-D3(BJ)": 2.2, "r²SCAN-D4": 3.6, "CCSD(T)": 5.0}, "agreement": "The 4 methods agree in sign, and span 2.8, or 74% of ωB97M-V's value. They share the structures and the model of the water, whose errors aren't in that spread."}, {"model": "with no outer waters", "equation": "[MoO₂(OH)₂(H₂O)] + C₂H₄O₂ ⇌ [MoO₂(C₂H₃O₂)(OH)(H₂O)₂]", "known_error": "We found too few measured constants of this sort to check it. As a rough guide, this is the check of our binding constants. Against 553 binding constants that were measured, or follow from measured constants, ωB97M-V's values with no outer waters were 9.3 powers of ten off on average (185% of their mean size), with a mean error of +9.3.", "log₁₀ K of exchange": {"ωB97M-V": -2.0, "PBE0-D3(BJ)": -2.2, "r²SCAN-D4": -1.1, "LC-ωPBE-D3(BJ)": -2.0, "CCSD(T)": -0.7}, "agreement": "The 5 methods agree in sign, and span 1.5, or 75% of ωB97M-V's value. They share the structures and the model of the water, whose errors aren't in that spread.", "in_another_continuum": {"ωB97M-V in C-PCM": -0.8}}], "free_energy's_parts_kJ_per_mol": {"ωB97M-V energy in a vacuum": -57.7, "ωB97M-V SMD solvation": 17.6, "B3LYP-D4 nuclear motion, with spin and symmetry": 51.4, "total with no outer waters": 11.2, "ωB97M-V change to the model with outer waters": -32.9, "total with 12 outer waters": -21.6}, "species": [{"species": "[MoO₂(OH)₂(H₂O)]", "spin": "singlet", "coordination_number": 5, "shape": "distorted trigonal bipyramidal", "opposite_each_other": ["H₂O and O"], "bonds_to_the_centre": [{"donor": "O", "B3LYP-D4_lengths_Å": [1.7, 1.703], "ωB97M-V_bond_orders": [1.75, 1.68]}, {"donor": "OH", "B3LYP-D4_lengths_Å": [1.896, 1.897], "ωB97M-V_bond_orders": [0.8, 0.8]}, {"donor": "H₂O", "B3LYP-D4_lengths_Å": [2.483], "ωB97M-V_bond_orders": [0.14]}], "ωB97M-V_charges_e": {"Mo": 1.93, "O, on average": -0.63, "OH, on average": -0.39, "H₂O": 0.1}, "most_positive_proton": {"on": "O", "ωB97M-V_charge_e": 0.43, "B3LYP-D4_bond_length_Å": 0.971}, "ωB97M-V_levels_eV": {"highest filled": -11.196, "lowest empty": 0.038}, "ωB97M-V_dipole_D": 10.47, "ωB97M-V_SMD_solvation_energy_kJ_per_mol": -120.3, "CCSD_T1_diagnostic": 0.0241, "B3LYP-D4_zero_point_energy_kJ_per_mol": 149.5, "symmetry_number": 1, "searched": {"relaxations by the learned potential": 264, "constitutions ranked by DFT": 19, "forms that DFT began to relax": 7}, "other_forms": [{"form": "[MoO₂(OH)₂]", "spin": "singlet", "shape": "tetrahedral", "donors": {"O": 2, "OH": 2}, "free_energy_above_it_with_no_outer_waters_kJ_per_mol": {"ωB97M-V": -6.1, "PBE0-D3(BJ)": -9.2, "r²SCAN-D4": -2.3, "LC-ωPBE-D3(BJ)": -9.4}}, {"form": "[MoO₂(OH)₂(H₂O)₂]", "spin": "singlet", "shape": "octahedral", "donors": {"O": 2, "OH": 2, "H₂O": 2}, "free_energy_above_it_with_no_outer_waters_kJ_per_mol": {"ωB97M-V": 10.7, "PBE0-D3(BJ)": 14.3, "r²SCAN-D4": 7.0, "LC-ωPBE-D3(BJ)": 12.9}}], "forms_compared_with_outer_waters": {"about": "Each is from its own search, and as DFT left it. Their free energies are by ωB97M-V and the learned potential's vibrations, and are unsure by about 10 kJ/mol. ", "forms": [{"form": "[MoO₂(OH)₂(H₂O)]", "spin": "singlet", "shape": "trigonal bipyramidal", "donors": {"O": 2, "OH": 2, "H₂O": 1}, "free_energy_kJ_per_mol": 0}, {"form": "[MoO₂(OH)₂(H₂O)₂]", "spin": "singlet", "shape": "octahedral", "donors": {"O": 2, "OH": 2, "H₂O": 2}, "free_energy_kJ_per_mol": 9}]}, "its_clusters_with_outer_waters": [{"hydrogen_bonds_given_to_the_outer_waters": 4, "hydrogen_bonds_taken_from_them": 5, "ωB97M-V_charge_on_them_e": 0.09, "B3LYP-D4_bonds_to_the_centre_Å": {"O": [1.704, 1.709], "OH": [1.871, 1.904], "H₂O": [2.471]}, "ωB97M-V_chemical_potential_less_that_with_no_outer_waters_kJ_per_mol": 11.8}, {"hydrogen_bonds_given_to_the_outer_waters": 4, "hydrogen_bonds_taken_from_them": 5, "ωB97M-V_charge_on_them_e": 0.13, "B3LYP-D4_bonds_to_the_centre_Å": {"O": [1.706, 1.715], "OH": [1.875, 1.879], "H₂O": [2.465]}, "ωB97M-V_chemical_potential_less_that_with_no_outer_waters_kJ_per_mol": 10.9}]}, {"species": "C₂H₄O₂", "spin": "singlet", "the_ligands'_movable_protons_are_on": {"carboxyl O": 1}, "most_positive_proton": {"on": "O", "ωB97M-V_charge_e": 0.427, "B3LYP-D4_bond_length_Å": 0.976}, "ωB97M-V_most_negative_donor's_charge_e": -0.61, "ωB97M-V_levels_eV": {"highest filled": -10.77, "lowest empty": 0.988}, "ωB97M-V_dipole_D": 2.73, "ωB97M-V_SMD_solvation_energy_kJ_per_mol": -27.4, "CCSD_T1_diagnostic": 0.0145, "B3LYP-D4_zero_point_energy_kJ_per_mol": 159.4, "symmetry_number": 1, "searched": {"relaxations by the learned potential": 132, "constitutions ranked by DFT": 1, "forms that DFT began to relax": 3}, "its_clusters_with_outer_waters": [{"hydrogen_bonds_given_to_the_outer_waters": 1, "hydrogen_bonds_taken_from_them": 2, "ωB97M-V_charge_on_them_e": 0.03, "ωB97M-V_chemical_potential_less_that_with_no_outer_waters_kJ_per_mol": 9.3}, {"hydrogen_bonds_given_to_the_outer_waters": 1, "hydrogen_bonds_taken_from_them": 3, "ωB97M-V_charge_on_them_e": -0.03, "ωB97M-V_chemical_potential_less_that_with_no_outer_waters_kJ_per_mol": 13.1}, {"hydrogen_bonds_given_to_the_outer_waters": 1, "hydrogen_bonds_taken_from_them": 2, "ωB97M-V_charge_on_them_e": 0.03, "ωB97M-V_chemical_potential_less_that_with_no_outer_waters_kJ_per_mol": 9.5}]}, {"species": "[MoO₂(C₂H₃O₂)(OH)(H₂O)₂]", "spin": "singlet", "coordination_number": 6, "shape": "distorted octahedral", "opposite_each_other": ["H₂O and O", "H₂O and O", "OH and carboxyl O of C₂H₃O₂"], "bonds_to_the_centre": [{"donor": "carboxyl O of C₂H₃O₂", "B3LYP-D4_lengths_Å": [2.032], "ωB97M-V_bond_orders": [0.48]}, {"donor": "O", "B3LYP-D4_lengths_Å": [1.7, 1.701], "ωB97M-V_bond_orders": [1.76, 1.76]}, {"donor": "OH", "B3LYP-D4_lengths_Å": [1.906], "ωB97M-V_bond_orders": [0.8]}, {"donor": "H₂O", "B3LYP-D4_lengths_Å": [2.318, 2.36], "ωB97M-V_bond_orders": [0.21, 0.18]}], "ωB97M-V_charges_e": {"Mo": 1.88, "C₂H₃O₂": -0.52, "O, on average": -0.59, "OH": -0.38, "H₂O, on average": 0.09}, "most_positive_proton": {"on": "O", "ωB97M-V_charge_e": 0.434, "B3LYP-D4_bond_length_Å": 0.972}, "ωB97M-V_levels_eV": {"highest filled": -10.746, "lowest empty": -0.077}, "ωB97M-V_dipole_D": 10.59, "ωB97M-V_SMD_solvation_energy_kJ_per_mol": -130.2, "CCSD_T1_diagnostic": 0.0218, "B3LYP-D4_zero_point_energy_kJ_per_mol": 315.5, "symmetry_number": 1, "searched": {"relaxations by the learned potential": 528, "constitutions ranked by DFT": 55, "forms that DFT began to relax": 11}, "other_forms": [{"form": "[MoO₂(C₂H₃O₂)(OH)(H₂O)]", "spin": "singlet", "shape": "octahedral", "donors": {"carboxyl O of C₂H₃O₂": 2, "H₂O": 1, "OH": 1, "O": 2}, "free_energy_above_it_with_no_outer_waters_kJ_per_mol": {"ωB97M-V": -13.1, "PBE0-D3(BJ)": -9.3, "r²SCAN-D4": -8.1, "LC-ωPBE-D3(BJ)": -12.9}}, {"form": "[MoO₂(C₂H₃O₂)(OH)]", "spin": "singlet", "shape": "trigonal bipyramidal", "donors": {"carboxyl O of C₂H₃O₂": 2, "O": 2, "OH": 1}, "free_energy_above_it_with_no_outer_waters_kJ_per_mol": {"ωB97M-V": -4.8, "PBE0-D3(BJ)": -7.2, "r²SCAN-D4": 1.5, "LC-ωPBE-D3(BJ)": -7.8}}], "B3LYP-D4_harmonic_wavenumbers_cm⁻¹": "33 45 68 76 119 142 165 184 197 211 245 247 272 279 305 319 338 372 427 456 537 595 609 613 650 660 727 919 924 982 1004 1027 1045 1316 1382 1406 1420 1576 1598 1635 3048 3130 3152 3173 3744 3758 3790 3823", "B3LYP-D4_atoms_Å": "Mo 0.000 0.000 0.000; O 1.133 -2.517 -2.214; C 1.630 -1.385 -2.297; C 2.743 -1.063 -3.255; O 1.225 -0.373 -1.578; H 2.378 -0.321 -3.983; H 3.080 -1.965 -3.780; H 3.579 -0.603 -2.708; O 0.484 1.617 0.210; O -1.724 0.130 0.803; O 0.895 -0.898 1.132; O -0.935 -1.998 -0.712; O -1.235 0.678 -1.893; H -2.193 -0.698 1.000; H -0.242 -2.408 -1.306; H -1.732 -1.896 -1.257; H -1.031 0.204 -2.716; H -2.198 0.613 -1.784", "forms_compared_with_outer_waters": {"about": "Each is from its own search, and as DFT left it. Their free energies are by ωB97M-V and the learned potential's vibrations, and are unsure by about 10 kJ/mol. ", "forms": [{"form": "[MoO₂(C₂H₃O₂)(OH)(H₂O)₂]", "spin": "singlet", "shape": "octahedral", "donors": {"carboxyl O of C₂H₃O₂": 1, "O": 2, "OH": 1, "H₂O": 2}, "free_energy_kJ_per_mol": 0}, {"form": "[MoO₂(C₂H₃O₂)(OH)(H₂O)]", "spin": "singlet", "shape": "octahedral", "donors": {"carboxyl O of C₂H₃O₂": 2, "H₂O": 1, "OH": 1, "O": 2}, "free_energy_kJ_per_mol": 7}]}, "its_clusters_with_outer_waters": [{"hydrogen_bonds_given_to_the_outer_waters": 4, "hydrogen_bonds_taken_from_them": 4, "ωB97M-V_charge_on_them_e": 0.23, "B3LYP-D4_bonds_to_the_centre_Å": {"carboxyl O of C₂H₃O₂": [2.055], "O": [1.712, 1.723], "OH": [1.865], "H₂O": [2.255, 2.276]}, "ωB97M-V_chemical_potential_less_that_with_no_outer_waters_kJ_per_mol": -10.9}], "the_first_cluster's_B3LYP-D4_atoms_Å": "Mo 0.000 0.000 0.000; O 1.551 -2.243 -2.344; C 1.995 -1.091 -2.212; C 3.081 -0.547 -3.099; O 1.557 -0.260 -1.316; H 2.637 0.219 -3.756; H 3.525 -1.341 -3.711; H 3.853 -0.051 -2.492; O 0.085 1.718 -0.097; O -1.721 -0.222 0.685; O 0.958 -0.431 1.352; O -0.278 -2.214 -0.448; O -0.999 -0.033 -2.021; H -1.953 -0.996 1.330; H 0.364 -2.431 -1.177; H -1.182 -2.422 -0.813; H -0.683 0.623 -2.706; H -1.987 -0.105 -2.083; O -3.681 -0.335 -2.190; H -3.968 0.234 -1.442; H -3.918 0.155 -3.017; O -3.884 1.267 0.046; H -4.537 1.334 0.758; H -3.134 0.729 0.404; O 1.626 2.987 -2.091; H 1.150 2.643 -1.307; H 1.522 3.949 -2.042; O -4.124 1.148 -4.433; H -5.031 1.475 -4.530; H -3.588 1.942 -4.185; O -0.122 1.716 -3.835; H -0.908 2.306 -3.892; H 0.534 2.226 -3.305; O -2.209 3.239 -0.955; H -2.893 2.640 -0.576; H -1.366 2.798 -0.727; O -2.686 -2.825 -1.487; H -2.438 -3.324 -2.301; H -3.120 -1.995 -1.789; O -2.274 -2.083 2.337; H -1.381 -2.410 2.602; H -2.707 -2.824 1.842; O -3.553 -3.969 0.824; H -3.283 -3.626 -0.064; H -3.171 -4.857 0.880; O 0.354 -2.660 2.975; H 0.678 -3.474 2.560; H 0.694 -1.938 2.405; O -2.464 3.177 -3.637; H -2.404 3.249 -2.645; H -2.568 4.082 -3.968; O -1.793 -4.245 -3.658; H -0.986 -3.818 -3.987; H -2.383 -4.276 -4.428"}], "run_times": ["a search by a learned potential (OrbMol-v2, with a cheap continuum), with single points by B3LYP-D4 in C-PCM water in PySCF, 4 runs (3 to 21 atoms): 18 to 225 s each on 8 vCPUs (AMD EPYC, Intel Xeon).", "relaxation of the likeliest forms by B3LYP-D4 in C-PCM water, in PySCF, 5 runs (13 to 18 atoms): 57 to 532 s each on 8 vCPUs (AMD EPYC, Intel Xeon).", "a search by a learned potential (OrbMol-v2, with a cheap continuum), with single points and forces by B3LYP-D4 in C-PCM water in PySCF, 3 runs (16 to 21 atoms): 176 to 644 s each on 8 vCPUs (AMD EPYC, Intel Xeon).", "relaxation of the likeliest forms by B3LYP-D4 in C-PCM water, in PySCF, 2 runs (3 to 8 atoms): 17 to 38 s each on 4 vCPUs (AMD EPYC).", "vibrations by B3LYP-D4 in C-PCM water, in PySCF, 5 runs (3 to 12 atoms): 5 to 351 s each on 4 vCPUs (AMD EPYC).", "def2-TZVPD single points in PySCF, in four functionals in SMD water, and in ωB97M-V also in C-PCM and a vacuum, 14 runs (3 to 18 atoms): 11 to 713 s each on 4 vCPUs (AMD EPYC).", "vibrations by B3LYP-D4 in C-PCM water, in PySCF, 3 runs (13 to 18 atoms): 215 to 309 s each on 16 vCPUs (AMD EPYC, Intel Xeon).", "a search for forms with more bound waters by a learned potential (OrbMol-v2, with a cheap continuum), with single points by B3LYP-D4 in C-PCM water in PySCF, 2 runs (16 to 21 atoms): 39 to 70 s each on 8 vCPUs (AMD EPYC).", "a search of outer waters by a learned potential (OrbMol-v2, with a cheap continuum), 9 runs (44 to 54 atoms): 556 to 981 s each on 32 vCPUs (AMD EPYC, Intel Xeon).", "relaxation with outer waters by B3LYP-D4 in C-PCM water, in PySCF, 15 runs (44 to 54 atoms): 288 to 1,346 s each on 16 vCPUs (AMD EPYC, Intel Xeon).", "a search of outer waters by a learned potential (OrbMol-v2, with a cheap continuum), with a closed-shell stand-in for the centre, 6 runs (46 to 54 atoms): 725 to 1,137 s each on 32 vCPUs (AMD EPYC, Intel Xeon).", "def2-TZVPD single points in PySCF, in three functionals in SMD water, 5 runs (46 to 51 atoms): 885 to 1,210 s each on 16 vCPUs (AMD EPYC, Intel Xeon).", "vibrations with outer waters by B3LYP-D4 in C-PCM water, in PySCF, 9 runs (44 to 54 atoms): 984 to 2,805 s each on 32 vCPUs (AMD EPYC, Intel Xeon).", "def2-TZVPD single points in PySCF, in three functionals in SMD water, 3 runs (44 atoms): 1,020 to 1,484 s each on 8 vCPUs (AMD EPYC, Intel Xeon).", "def2-TZVPD single points in PySCF, in three functionals in SMD water (54 atoms): 765 s on 32 vCPUs (AMD EPYC)."]}